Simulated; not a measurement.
{"material": "Fe(110) on TiC(110) (rock salt structure)", "family": "metal films on conducting carbides and nitrides", "design": {"metal": "Fe(110)", "substrate": "TiC(110)"}, "interface": "Fe(110) on TiC(110) (rock salt structure)", "metal_structure": "bcc", "model": "A clean film on a clean face, at 0 K. It is strained to a common cell with at least six of its atoms to a layer, and never to a smaller one or a multiple of that, even where the two lattices match, so it usually meets the face at many different sites. The work of adhesion is the work to part them, or twice the metal's surface energy if that is less. The contact angle follows from it by the Young–Dupré equation.", "method": "r²SCAN+rVV10 with PAW at 450 eV, in the DFT code. The learned potential PET-MAD searched for the face's reconstruction and the film's placing, and DFT relaxed the lowest that it found, with the ceramic's lower half held and the film's outer layers rigid. There is no dipole correction. The ceramic's surface energy is that of the lowest reconstruction that PET-MAD found in short searches of the face's smallest cell and of larger ones, by r²SCAN+rVV10, with its own PAW datasets and a smooth cutoff centred on 390 eV. It was relaxed on the slab's top, and the underside's share was taken off, so that the value is for a slab with it on both faces. A longer search might lower it. Each material's crystal, the ceramic's surface energy, the metal's and an insulator's band edges were calculated once beforehand, and aren't among this design's timed runs. The crystals and edges are from the DFT code, and a surface energy whose method isn't given above is from the DFT code.", "check_against_measurements": {"summary": "The work of adhesion was compared with published wetting, mostly read at second hand (Samsonov 1980, Xiao 1996, Nicholas 1998, Frage 2002, and others). Nearly all is of liquid drops, whose works were divided by 0.78, the median ratio of the liquids' measured tensions to the calculated surface energies. Only six pairs on these crystals were scored, too few for a verdict. Changes between Ag, Cu, Co and Ni on TiN were 0.89 J/m² off, against 1.68 for predicting none. The one change of substrate was 2.7 J/m² off, against a single doubtful angle for Co on ZrN, so the least change is supported only for a change of metal. On TiN and TiC, Ag, Cu, Co and Sn came out 0.5 to 1.2 J/m² too high. Pairs that reacted in the laboratory or were disputed were left out, though some are allowed here, such as Co on TiC. The angle was not scored, and the height is unchecked. Those six are all on the rock salt structure. Two that were found later, Cu on Mo₂C and Ag on Ti₂SnC, were missed by 0.1 and 0.2 J/m². The second was calculated to wet fully, so its value is just twice silver's surface energy. The other structures are unchecked, as are films of Sb, Bi and compounds.", "properties": {"work of adhesion": {"bar": "missed, with an error in a change of 1.30 J/m² where at most 0.45 was allowed, on 4 independent changes where 8 were needed", "least_change_taken_as_resolved": "1.5 J/m²"}}}, "warnings": ["PET-MAD has no spin and distorts iron films, so this placing is little better than random. A defect left in the film can lower the work by about 0.25 J/m².", "The pair was screened for reactions by a potential with no spin, which can miss this metal's."], "caution": "Some of these results are doubtful; see the notes after them.", "work_of_adhesion_J_per_m2": null, "work_to_part_J_per_m2": null, "work_to_part_before_sides_relax_J_per_m2": null, "work_to_part_by_PET_MAD_J_per_m2": null, "given_back_as_sides_relax_J_per_m2": null, "contact_angle_degrees": null, "metal_surface_energy_J_per_m2": 2.84, "ceramic_surface_energy_mean_of_both_faces_J_per_m2": 3.45, "first_layer_above_highest_ceramic_atom_angstrom": 1.58, "first_layer_to_nearest_ceramic_atom": {"Fe–C": {"least_angstrom": 1.89, "mean_angstrom": 2.23, "film_atoms": 9, "film_atoms_near_the_least": 5, "near_means_within_angstrom": 0.35}, "Fe–Ti": {"least_angstrom": 2.42, "mean_angstrom": 2.6, "film_atoms": 9, "film_atoms_near_the_least": 6, "near_means_within_angstrom": 0.35}}, "in_the_top_angstrom_of_a_cell_of_the_bare_face": "1 C and 1 Ti, for the reconstruction under the film", "area_angstrom2": 52.8, "film_principal_strains": [0.0091, 0.0091], "angle_as_laid_between_film_shortest_in_plane_bond_and_face_shortest_repeat_degrees": 35.3, "k_mesh": [4, 4, 1], "structure_relaxed_by_PET_MAD": {"cell_angstrom": [[6.111, 4.321, 0.0], [-6.111, 4.321, 0.0], [0.0, 0.0, 26.109]], "elements": ["C", "C", "C", "C", "Ti", "Ti", "Ti", "Ti", "C", "C", "C", "C", "Ti", "Ti", "Ti", "Ti", "C", "C", "C", "C", "Ti", "Ti", "Ti", "Ti", "C", "C", "C", "C", "Ti", "Ti", "Ti", "Ti", "C", "C", "C", "C", "Ti", "Ti", "Ti", "Ti", "C", "C", "C", "C", "Ti", "Ti", "Ti", "Ti", "Fe", "Fe", "Fe", "Fe", "Fe", "Fe", "Fe", "Fe", "Fe", "Fe", "Fe", "Fe", "Fe", "Fe", "Fe", "Fe", "Fe", "Fe", "Fe", "Fe", "Fe", "Fe", "Fe", "Fe", "Fe", "Fe", "Fe", "Fe", "Fe", "Fe", "Fe", "Fe", "Fe", "Fe", "Fe", "Fe"], "positions_angstrom": [[3.054, 2.162, 5.5], [-0.001, 2.162, 5.5], [-0.001, 6.483, 5.5], [-3.056, 2.162, 5.5], [-3.055, 4.32, 5.62], [-6.11, 4.32, 5.62], [0.001, 4.32, 5.62], [3.056, 4.32, 5.62], [-1.527, 4.321, 6.951], [-4.583, 4.321, 6.951], [1.528, 4.321, 6.951], [4.583, 4.321, 6.951], [-1.528, 6.481, 6.975], [1.527, 2.16, 6.975], [1.527, 6.481, 6.975], [-1.528, 2.16, 6.975], [3.055, 2.16, 8.559], [-0.0, 2.16, 8.559], [-0.0, 6.481, 8.559], [-3.055, 2.16, 8.559], [-3.055, 4.321, 8.559], [0.0, 0.0, 8.559], [-0.0, 4.321, 8.559], [3.055, 4.321, 8.559], [-1.512, 4.322, 10.107], [-4.584, 4.318, 10.083], [1.528, 4.321, 10.132], [4.569, 4.318, 10.113], [-1.527, 6.486, 10.06], [1.533, 2.173, 10.046], [1.528, 6.47, 10.062], [-1.533, 2.156, 10.042], [3.058, 2.172, 11.64], [-0.005, 2.162, 11.587], [0.017, 6.472, 11.669], [-3.07, 2.154, 11.617], [-3.06, 4.317, 11.572], [0.029, -0.01, 11.559], [0.005, 4.318, 11.629], [3.029, 4.333, 11.639], [-1.589, 4.318, 13.429], [-4.579, 4.3, 13.107], [1.572, 4.248, 13.587], [4.569, 4.438, 13.586], [-1.526, 6.504, 13.006], [1.484, 2.051, 12.986], [1.557, 6.548, 13.079], [-1.526, 2.17, 12.952], [-1.3, 7.694, 15.141], [-0.621, 9.985, 15.086], [0.849, 6.31, 15.415], [1.541, 8.77, 14.91], [2.233, 11.533, 14.954], [-3.078, 9.392, 14.685], [3.721, 7.502, 14.934], [3.805, 9.755, 14.938], [6.02, 8.453, 14.61], [-2.636, 6.875, 16.855], [-1.931, 9.195, 16.833], [-0.734, 5.38, 16.7], [0.291, 8.1, 16.798], [1.108, 10.376, 16.717], [1.511, 4.256, 16.748], [2.563, 6.47, 16.733], [2.95, 8.783, 16.83], [5.099, 7.344, 16.748], [-1.33, 7.988, 18.59], [-0.65, 10.389, 18.59], [0.707, 6.548, 18.59], [1.386, 8.948, 18.59], [2.065, 11.349, 18.59], [-3.366, 9.429, 18.59], [3.423, 7.508, 18.59], [4.102, 9.909, 18.59], [6.139, 8.468, 18.59], [-2.687, 7.508, 20.609], [-2.009, 9.909, 20.609], [-0.651, 6.068, 20.609], [0.028, 8.468, 20.609], [0.707, 10.869, 20.609], [1.386, 4.628, 20.609], [2.065, 7.028, 20.609], [2.744, 9.429, 20.609], [4.781, 7.988, 20.609]]}, "structure_relaxed_by_DFT": {"cell_angstrom": [[6.111, 4.321, 0.0], [-6.111, 4.321, 0.0], [0.0, 0.0, 26.109]], "elements": ["C", "C", "C", "C", "Ti", "Ti", "Ti", "Ti", "C", "C", "C", "C", "Ti", "Ti", "Ti", "Ti", "C", "C", "C", "C", "Ti", "Ti", "Ti", "Ti", "C", "C", "C", "C", "Ti", "Ti", "Ti", "Ti", "C", "C", "C", "C", "Ti", "Ti", "Ti", "Ti", "C", "C", "C", "C", "Ti", "Ti", "Ti", "Ti", "Fe", "Fe", "Fe", "Fe", "Fe", "Fe", "Fe", "Fe", "Fe", "Fe", "Fe", "Fe", "Fe", "Fe", "Fe", "Fe", "Fe", "Fe", "Fe", "Fe", "Fe", "Fe", "Fe", "Fe", "Fe", "Fe", "Fe", "Fe", "Fe", "Fe", "Fe", "Fe", "Fe", "Fe", "Fe", "Fe"], "positions_angstrom": [[3.054, 2.162, 5.5], [-0.001, 2.162, 5.5], [-0.001, 6.483, 5.5], [-3.056, 2.162, 5.5], [-3.055, 4.32, 5.62], [-6.11, 4.32, 5.62], [0.001, 4.32, 5.62], [3.056, 4.32, 5.62], [-1.527, 4.321, 6.951], [-4.583, 4.321, 6.951], [1.528, 4.321, 6.951], [4.583, 4.321, 6.951], [-1.528, 6.481, 6.975], [1.527, 2.16, 6.975], [1.527, 6.481, 6.975], [-1.528, 2.16, 6.975], [3.055, 2.16, 8.559], [0.0, 2.16, 8.559], [0.0, 6.481, 8.559], [-3.055, 2.16, 8.559], [-3.055, 4.321, 8.559], [0.0, 0.0, 8.559], [0.0, 4.321, 8.559], [3.055, 4.321, 8.559], [-1.515, 4.323, 10.079], [-4.584, 4.322, 10.06], [1.527, 4.322, 10.097], [4.571, 4.32, 10.08], [-1.529, 6.483, 10.031], [1.528, 2.165, 10.018], [1.527, 6.477, 10.02], [-1.53, 2.161, 10.018], [3.058, 2.162, 11.63], [-0.0, 2.154, 11.591], [0.001, 6.485, 11.631], [-3.066, 2.165, 11.592], [-3.058, 4.326, 11.562], [0.008, -0.002, 11.551], [0.009, 4.324, 11.589], [3.038, 4.32, 11.597], [-1.541, 4.303, 13.415], [-4.571, 4.313, 13.075], [1.531, 4.278, 13.389], [4.56, 4.392, 13.427], [-1.522, 6.491, 12.984], [1.496, 2.078, 12.968], [1.551, 6.557, 12.986], [-1.537, 2.17, 12.93], [-1.183, 7.731, 15.144], [-0.527, 10.108, 15.079], [0.739, 6.246, 15.283], [1.453, 8.705, 14.96], [2.152, 11.23, 15.239], [-3.136, 9.142, 14.643], [3.478, 7.356, 15.017], [4.072, 9.712, 15.129], [6.123, 8.291, 14.611], [-2.605, 7.288, 17.105], [-1.965, 9.688, 17.01], [-0.607, 5.844, 17.117], [0.126, 8.254, 17.092], [0.765, 10.652, 17.081], [1.467, 4.423, 16.984], [2.18, 6.818, 17.074], [2.796, 9.209, 17.076], [4.882, 7.767, 16.998], [-1.251, 7.755, 19.061], [-0.572, 10.155, 19.061], [0.786, 6.315, 19.061], [1.465, 8.715, 19.061], [2.144, 11.116, 19.061], [-3.288, 9.195, 19.061], [3.502, 7.275, 19.061], [4.181, 9.675, 19.061], [6.218, 8.235, 19.061], [-2.609, 7.275, 21.08], [-1.93, 9.675, 21.08], [-0.572, 5.834, 21.08], [0.107, 8.235, 21.08], [0.786, 10.636, 21.08], [1.465, 4.394, 21.08], [2.144, 6.795, 21.08], [2.823, 9.195, 21.08], [4.86, 7.755, 21.08]]}, "notes_on_the_results": {"warnings": ["The ceramic's top, from which the height is taken, is at its highest C, and 0.35 Å above the bare face's. Of the atoms in its outer 1 Å, 3 of 4 C have risen by 0.32 to 0.36 Å. The rest have kept their heights within 0.1 Å.", "The film wasn't laid on the reconstruction whose surface energy is given, but on a costlier one. On the lower one its height, its structure and any barrier could differ a good deal."], "why_null": "Values of work_of_adhesion_J_per_m2, work_to_part_J_per_m2, work_to_part_before_sides_relax_J_per_m2, work_to_part_by_PET_MAD_J_per_m2, given_back_as_sides_relax_J_per_m2 and contact_angle_degrees that aren't known to be sound are left out."}, "run_times": ["search of a film's placings with PET-MAD (84 atoms): 103 s on 16 vCPUs (AMD EPYC).", "r²SCAN+rVV10 relaxation of a slab, 6 runs (36 to 84 atoms): 52 to 1,178 s each on 16 vCPUs (AMD EPYC, Intel Xeon)."]}